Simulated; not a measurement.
{"material": "amorphous Ta₀.₇Y₀.₃O₂.₂ on Ge", "family": "amorphous insulators on silicon, germanium and other cubic channels", "design": {"channel": "Ge", "host": "Ta", "guest": "Y", "share": 0.3, "nitrogen": 0}, "what": "one periodic stack of amorphous Ta₀.₇Y₀.₃O₂.₂ and Ge(001), with two interfaces", "formula": "Ta28Y12Ge88O104", "method": "A stack is periodic, with two abrupt interfaces on Ge(001), and has no native oxide, interlayer, hydrogen or fixed charge. The insulator has just enough extra anions to take the electrons of the faces' cut bonds. The insulator was melted and quenched between the faces by the learned potential PET-MAD, with every mass set to 25 u, under restraints that keep the channel whole, its back bonds free of anions, the anions apart and the film unpolarised. Then r²SCAN relaxed it for up to about eight steps at one k-point, with the channel's inner planes held, and lined up the two sides by the potentials at their atoms. The insulator's edges are medians over 6 cells of the glass alone, which PET-MAD quenched and r²SCAN relaxed. They are from PBE0 with 1/ε∞ of exact exchange, in one snapshot of PET-MAD's zero-point and 300 K vibrations. The channel's edges are HSE06's at r²SCAN's lattice, with the valence edge raised as spin–orbit coupling raises r²SCAN's. The code is our DFT code, but for the channel's lattice and spin–orbit shift and the glass's ε∞, which are VASP's.", "check_against_measurements": {"summary": "This method failed its check, against internal photoemission from one group on 12 channels and photoemission from seven groups on silicon. Between channels, a change in the insulator's conduction edge over the channel's valence edge was 0.68 eV off (root mean square), where 0.5 was allowed and predicting no change gives 0.70. A change of insulator was 0.69 eV off for electrons, against 0.64, and 0.87 for holes, against 0.92. Without silica, both were about twice as far off as predicting no change. Against internal photoemission, the conduction edges of insulators other than silica lay 0.5 eV too low on silicon, on average, and 0.5 eV too high on germanium. Barriers for holes were 0.7 eV too high on average, and Al₂O₃'s and HfO₂'s on silicon 0.9 to 2.3 eV too high. Nine of the alloy channels weren't compared, SiGe among them. The channel's gap, which the barrier for electrons subtracts, is unchecked, as are the density, the permittivity and the bonds.", "properties": {}}, "caveats": ["The potential feels no long-range field, and it sets where the ions near the interface end up, and so the interface's dipole. Melting eight pairs again in r²SCAN moved their mean barriers by up to 0.7 eV, and the standard errors leave that out.", "A stack has a gap if r²SCAN gives it over 0.3 eV at its one k-point. The others are averaged in, and the mean is unsound if they are the majority.", "By our own rule, a cell is partly crystallised if its cations' strongest Bragg peak is over half a perfect crystal's. Glassy ones have 0.15 to 0.4 of it, and some lie between.", "The hybrid's gaps of these glasses can miss those of real films by about 2 eV either way. Silica's is 9.9 eV against a measured 8.9 (Afanas'ev and Stesmans, 2000)."], "this_stack": {"electron_barrier_ev": 1.878, "hole_barrier_ev": 3.357, "r2scan_gap_at_one_k_point_ev": 0.892}, "mean_of_all_stacks": {"electron_barrier_ev": 1.886, "hole_barrier_ev": 3.35, "percent_with_a_gap": 100.0}, "partly_crystallised": false, "strongest_bragg_peak_of_the_cations": 0.249, "mean_atom_of_the_channel_faces": {"bonds_to_insulator_anions": 2.062, "bonds_to_insulator_cations": 0.0, "bonds_along_the_face": 0.0, "share_with_under_four_bonds": 0.0}, "largest_force_left_ev_angstrom": 0.206, "quench_ps": 13.8, "structure_from_learned_potential": {"lattice_angstrom": [[11.361, 0.0, 0.0], [0.0, 11.361, 0.0], [0.0, 0.0, 33.664]], "sites_fractional": [["Ge", 0.9929, 0.9763, 0.4279], ["Ge", 0.2701, 0.2807, 0.416], ["Ge", 0.9879, 0.4677, 0.4217], ["Ge", 0.274, 0.7624, 0.4209], ["Ge", 0.4847, 0.985, 0.4284], ["Ge", 0.768, 0.2674, 0.4242], ["Ge", 0.4815, 0.4866, 0.4274], ["Ge", 0.7968, 0.7503, 0.4304], ["Ge", 0.1271, 0.3781, 0.3744], ["Ge", 0.3773, 0.1204, 0.3821], ["Ge", 0.1291, 0.8744, 0.3815], ["Ge", 0.3833, 0.6226, 0.3801], ["Ge", 0.6269, 0.3807, 0.3836], ["Ge", 0.8801, 0.1212, 0.3846], ["Ge", 0.6362, 0.8664, 0.3892], ["Ge", 0.8867, 0.622, 0.3807], ["Ge", 0.9984, 0.2448, 0.3381], ["Ge", 0.2494, 0.0015, 0.3387], ["Ge", 0.0053, 0.7506, 0.3383], ["Ge", 0.2535, 0.5074, 0.3364], ["Ge", 0.5033, 0.251, 0.3402], ["Ge", 0.7501, 0.9977, 0.342], ["Ge", 0.5081, 0.7529, 0.3405], ["Ge", 0.7506, 0.5025, 0.3394], ["Ge", 0.125, 0.125, 0.2953], ["Ge", 0.375, 0.375, 0.2953], ["Ge", 0.125, 0.625, 0.2953], ["Ge", 0.375, 0.875, 0.2953], ["Ge", 0.625, 0.125, 0.2953], ["Ge", 0.875, 0.375, 0.2953], ["Ge", 0.625, 0.625, 0.2953], ["Ge", 0.875, 0.875, 0.2953], ["Ge", 0.0, 0.0, 0.2531], ["Ge", 0.25, 0.25, 0.2531], ["Ge", 0.0, 0.5, 0.2531], ["Ge", 0.25, 0.75, 0.2531], ["Ge", 0.5, 0.0, 0.2531], ["Ge", 0.75, 0.25, 0.2531], ["Ge", 0.5, 0.5, 0.2531], ["Ge", 0.75, 0.75, 0.2531], ["Ge", 0.125, 0.375, 0.2109], ["Ge", 0.375, 0.125, 0.2109], ["Ge", 0.125, 0.875, 0.2109], ["Ge", 0.375, 0.625, 0.2109], ["Ge", 0.625, 0.375, 0.2109], ["Ge", 0.875, 0.125, 0.2109], ["Ge", 0.625, 0.875, 0.2109], ["Ge", 0.875, 0.625, 0.2109], ["Ge", 0.0, 0.25, 0.1687], ["Ge", 0.25, 0.0, 0.1687], ["Ge", 0.0, 0.75, 0.1687], ["Ge", 0.25, 0.5, 0.1687], ["Ge", 0.5, 0.25, 0.1687], ["Ge", 0.75, 0.0, 0.1687], ["Ge", 0.5, 0.75, 0.1687], ["Ge", 0.75, 0.5, 0.1687], ["Ge", 0.125, 0.125, 0.1266], ["Ge", 0.375, 0.375, 0.1266], ["Ge", 0.125, 0.625, 0.1266], ["Ge", 0.375, 0.875, 0.1266], ["Ge", 0.625, 0.125, 0.1266], ["Ge", 0.875, 0.375, 0.1266], ["Ge", 0.625, 0.625, 0.1266], ["Ge", 0.875, 0.875, 0.1266], ["Ge", 0.0062, 0.9994, 0.0848], ["Ge", 0.2528, 0.2457, 0.0833], ["Ge", 0.001, 0.5043, 0.0824], ["Ge", 0.2543, 0.7436, 0.0833], ["Ge", 0.5023, 0.9968, 0.0832], ["Ge", 0.7528, 0.2475, 0.0843], ["Ge", 0.5017, 0.501, 0.0834], ["Ge", 0.7533, 0.741, 0.0813], ["Ge", 0.1359, 0.3836, 0.0434], ["Ge", 0.3805, 0.1198, 0.0399], ["Ge", 0.1327, 0.8782, 0.0422], ["Ge", 0.4012, 0.6446, 0.0401], ["Ge", 0.6343, 0.3754, 0.042], ["Ge", 0.8889, 0.1303, 0.0443], ["Ge", 0.625, 0.8678, 0.041], ["Ge", 0.8824, 0.6247, 0.0342], ["Ge", 0.0046, 0.2675, 0.0025], ["Ge", 0.2825, 0.968, 0.9974], ["Ge", 0.9861, 0.7927, 0.997], ["Ge", 0.2845, 0.4933, 0.0043], ["Ge", 0.4886, 0.269, 0.001], ["Ge", 0.771, 0.9899, 0.0079], ["Ge", 0.5155, 0.797, 0.9805], ["Ge", 0.7834, 0.462, 0.9954], ["O", 0.649, 0.6466, 0.7263], ["O", 0.8934, 0.7776, 0.5331], ["O", 0.8871, 0.8735, 0.4467], ["O", 0.7108, 0.7033, 0.9108], ["O", 0.3816, 0.3679, 0.4383], ["O", 0.1324, 0.7627, 0.7275], ["O", 0.9566, 0.076, 0.8347], ["O", 0.2796, 0.4613, 0.8678], ["O", 0.643, 0.2715, 0.8792], ["O", 0.9571, 0.2188, 0.5972], ["O", 0.4856, 0.5283, 0.798], ["Y", 0.0006, 0.3475, 0.7906], ["Y", 0.6202, 0.8444, 0.7464], ["O", 0.6161, 0.8965, 0.6806], ["O", 0.4203, 0.0076, 0.6321], ["Y", 0.3296, 0.8104, 0.5092], ["O", 0.3219, 0.6, 0.7489], ["Ta", 0.4823, 0.5883, 0.7369], ["O", 0.8206, 0.1873, 0.9186], ["O", 0.7984, 0.6507, 0.4695], ["O", 0.6978, 0.0624, 0.969], ["O", 0.2217, 0.7024, 0.8146], ["O", 0.0536, 0.4967, 0.4696], ["O", 0.2316, 0.9557, 0.7872], ["O", 0.929, 0.6296, 0.7381], ["Y", 0.2483, 0.2417, 0.7342], ["O", 0.2415, 0.5171, 0.9531], ["Ta", 0.7092, 0.3552, 0.8381], ["Y", 0.0183, 0.0539, 0.6177], ["O", 0.8802, 0.3667, 0.4413], ["O", 0.5021, 0.6472, 0.8766], ["O", 0.1247, 0.2126, 0.5274], ["Ta", 0.9373, 0.1709, 0.8793], ["Ta", 0.6566, 0.1531, 0.9234], ["O", 0.2084, 0.0927, 0.8626], ["O", 0.4877, 0.446, 0.9163], ["O", 0.7246, 0.6527, 0.7984], ["O", 0.9997, 0.0005, 0.5536], ["O", 0.1491, 0.8564, 0.5323], ["O", 0.5926, 0.5768, 0.579], ["O", 0.3663, 0.84, 0.9864], ["Ta", 0.7217, 0.5099, 0.6155], ["O", 0.0551, 0.5318, 0.8173], ["O", 0.7995, 0.433, 0.7861], ["O", 0.093, 0.4301, 0.611], ["O", 0.6229, 0.817, 0.8437], ["O", 0.4535, 0.7562, 0.6314], ["O", 0.7081, 0.079, 0.5373], ["O", 0.379, 0.3741, 0.9864], ["O", 0.0708, 0.0243, 0.471], ["Ta", 0.5219, 0.1084, 0.7495], ["O", 0.9778, 0.7986, 0.6777], ["Ta", 0.1353, 0.0459, 0.523], ["Ta", 0.5964, 0.163, 0.5102], ["O", 0.5861, 0.795, 0.5287], ["O", 0.4572, 0.7557, 0.714], ["O", 0.5136, 0.0564, 0.4738], ["Ta", 0.3276, 0.4195, 0.917], ["O", 0.1727, 0.2773, 0.4571], ["O", 0.3719, 0.4363, 0.6044], ["Ta", 0.4538, 0.8768, 0.6681], ["O", 0.2802, 0.8723, 0.6833], ["O", 0.2284, 0.7078, 0.466], ["Ta", 0.783, 0.5749, 0.7506], ["Y", 0.2217, 0.5583, 0.5889], ["O", 0.6046, 0.3987, 0.6377], ["O", 0.5697, 0.3188, 0.5249], ["O", 0.6313, 0.1956, 0.7163], ["Ta", 0.669, 0.8594, 0.8935], ["Ta", 0.0632, 0.6922, 0.8294], ["O", 0.1014, 0.1695, 0.7828], ["O", 0.0879, 0.8855, 0.8527], ["O", 0.9937, 0.4048, 0.535], ["O", 0.7155, 0.4832, 0.9486], ["O", 0.3976, 0.1919, 0.7705], ["Ta", 0.702, 0.3281, 0.741], ["Ta", 0.9644, 0.804, 0.737], ["O", 0.532, 0.2226, 0.9529], ["Ta", 0.9532, 0.3784, 0.5924], ["O", 0.878, 0.2383, 0.7443], ["O", 0.4931, 0.7399, 0.7849], ["Ta", 0.1758, 0.1418, 0.9195], ["O", 0.666, 0.5058, 0.8573], ["O", 0.1999, 0.6427, 0.6476], ["Y", 0.464, 0.4747, 0.5327], ["Ta", 0.3664, 0.0305, 0.5782], ["O", 0.475, 0.1275, 0.5543], ["Ta", 0.1311, 0.3652, 0.5034], ["O", 0.503, 0.5424, 0.4744], ["O", 0.9951, 0.9713, 0.7494], ["O", 0.4469, 0.9862, 0.7232], ["O", 0.0532, 0.8055, 0.9487], ["Y", 0.9154, 0.5887, 0.5162], ["O", 0.2967, 0.2563, 0.9186], ["Ta", 0.5734, 0.649, 0.8261], ["O", 0.8967, 0.3619, 0.9808], ["O", 0.4407, 0.5392, 0.6834], ["Y", 0.7845, 0.8294, 0.6545], ["O", 0.6567, 0.8246, 0.6007], ["O", 0.8041, 0.8327, 0.7264], ["O", 0.5287, 0.6483, 0.9628], ["O", 0.0611, 0.6538, 0.5652], ["Ta", 0.1274, 0.0363, 0.8183], ["O", 0.175, 0.3855, 0.7665], ["O", 0.6299, 0.0315, 0.8889], ["O", 0.0934, 0.2015, 0.9656], ["O", 0.754, 0.6387, 0.6447], ["O", 0.8356, 0.8987, 0.8935], ["O", 0.0671, 0.2599, 0.8884], ["O", 0.2548, 0.4396, 0.5279], ["O", 0.3803, 0.6533, 0.5527], ["Y", 0.2696, 0.5112, 0.804], ["Ta", 0.0223, 0.8169, 0.567], ["Y", 0.3041, 0.8023, 0.7564], ["O", 0.3814, 0.8703, 0.4439], ["O", 0.8243, 0.5062, 0.5691], ["O", 0.7842, 0.4462, 0.7124], ["O", 0.8679, 0.3018, 0.8457], ["O", 0.2487, 0.021, 0.9489], ["O", 0.97, 0.7747, 0.7942], ["O", 0.024, 0.0396, 0.9105], ["Ta", 0.1495, 0.781, 0.667], ["O", 0.899, 0.0516, 0.6751], ["Ta", 0.5268, 0.7384, 0.5766], ["O", 0.7003, 0.2082, 0.4661], ["Y", 0.7486, 0.896, 0.5498], ["O", 0.994, 0.703, 0.8807], ["O", 0.8674, 0.8889, 0.9834], ["Ta", 0.4444, 0.4055, 0.6524], ["O", 0.5701, 0.4275, 0.7373], ["O", 0.2986, 0.0133, 0.5178], ["Ta", 0.9665, 0.1114, 0.7201], ["O", 0.6454, 0.2733, 0.7941], ["O", 0.4042, 0.874, 0.5678], ["O", 0.8413, 0.4046, 0.6341], ["O", 0.5572, 0.8679, 0.9359], ["Ta", 0.9949, 0.8651, 0.8999], ["O", 0.1144, 0.8611, 0.6177], ["O", 0.3686, 0.2928, 0.683], ["O", 0.8908, 0.8885, 0.6029], ["O", 0.2038, 0.0705, 0.5849], ["O", 0.6122, 0.0134, 0.7803], ["Ta", 0.6031, 0.5741, 0.9189], ["O", 0.1042, 0.1606, 0.6971]]}, "structure_after_r2scan": {"lattice_angstrom": [[11.361, 0.0, 0.0], [0.0, 11.361, 0.0], [0.0, 0.0, 33.664]], "sites_fractional": [["Ge", 0.9795, 0.9736, 0.4215], ["Ge", 0.2629, 0.2796, 0.4143], ["Ge", 0.9778, 0.468, 0.4189], ["Ge", 0.2645, 0.7611, 0.4176], ["Ge", 0.4726, 0.9825, 0.4254], ["Ge", 0.7581, 0.2663, 0.4229], ["Ge", 0.4735, 0.4857, 0.4251], ["Ge", 0.7834, 0.7514, 0.4248], ["Ge", 0.1221, 0.3788, 0.3738], ["Ge", 0.3708, 0.1205, 0.3808], ["Ge", 0.1231, 0.874, 0.3789], ["Ge", 0.3775, 0.6227, 0.3788], ["Ge", 0.622, 0.3822, 0.3828], ["Ge", 0.8701, 0.1225, 0.3828], ["Ge", 0.6266, 0.8681, 0.3875], ["Ge", 0.8802, 0.6226, 0.3783], ["Ge", 0.9956, 0.2434, 0.3373], ["Ge", 0.2474, 0.0002, 0.3371], ["Ge", 0.0026, 0.748, 0.3363], ["Ge", 0.2507, 0.5052, 0.3354], ["Ge", 0.5006, 0.2504, 0.3394], ["Ge", 0.7456, 0.9958, 0.3402], ["Ge", 0.5043, 0.751, 0.339], ["Ge", 0.7478, 0.4995, 0.3378], ["Ge", 0.125, 0.125, 0.2953], ["Ge", 0.375, 0.375, 0.2953], ["Ge", 0.125, 0.625, 0.2953], ["Ge", 0.375, 0.875, 0.2953], ["Ge", 0.625, 0.125, 0.2953], ["Ge", 0.875, 0.375, 0.2953], ["Ge", 0.625, 0.625, 0.2953], ["Ge", 0.875, 0.875, 0.2953], ["Ge", 0.0, 0.0, 0.2531], ["Ge", 0.25, 0.25, 0.2531], ["Ge", 0.0, 0.5, 0.2531], ["Ge", 0.25, 0.75, 0.2531], ["Ge", 0.5, 0.0, 0.2531], ["Ge", 0.75, 0.25, 0.2531], ["Ge", 0.5, 0.5, 0.2531], ["Ge", 0.75, 0.75, 0.2531], ["Ge", 0.125, 0.375, 0.2109], ["Ge", 0.375, 0.125, 0.2109], ["Ge", 0.125, 0.875, 0.2109], ["Ge", 0.375, 0.625, 0.2109], ["Ge", 0.625, 0.375, 0.2109], ["Ge", 0.875, 0.125, 0.2109], ["Ge", 0.625, 0.875, 0.2109], ["Ge", 0.875, 0.625, 0.2109], ["Ge", 0.0, 0.25, 0.1687], ["Ge", 0.25, 0.0, 0.1687], ["Ge", 0.0, 0.75, 0.1687], ["Ge", 0.25, 0.5, 0.1687], ["Ge", 0.5, 0.25, 0.1687], ["Ge", 0.75, 0.0, 0.1687], ["Ge", 0.5, 0.75, 0.1687], ["Ge", 0.75, 0.5, 0.1687], ["Ge", 0.125, 0.125, 0.1266], ["Ge", 0.375, 0.375, 0.1266], ["Ge", 0.125, 0.625, 0.1266], ["Ge", 0.375, 0.875, 0.1266], ["Ge", 0.625, 0.125, 0.1266], ["Ge", 0.875, 0.375, 0.1266], ["Ge", 0.625, 0.625, 0.1266], ["Ge", 0.875, 0.875, 0.1266], ["Ge", 0.0012, 0.0031, 0.0851], ["Ge", 0.249, 0.2482, 0.084], ["Ge", 0.9967, 0.5069, 0.0831], ["Ge", 0.25, 0.7479, 0.0836], ["Ge", 0.4995, 0.9995, 0.0841], ["Ge", 0.7483, 0.2507, 0.0847], ["Ge", 0.4991, 0.5037, 0.0835], ["Ge", 0.7499, 0.7448, 0.0822], ["Ge", 0.1271, 0.3825, 0.0441], ["Ge", 0.3738, 0.1209, 0.0407], ["Ge", 0.1252, 0.8805, 0.0424], ["Ge", 0.3902, 0.6426, 0.0403], ["Ge", 0.6263, 0.3756, 0.0415], ["Ge", 0.8796, 0.131, 0.044], ["Ge", 0.6197, 0.8698, 0.0422], ["Ge", 0.8743, 0.626, 0.0345], ["Ge", 0.9913, 0.2715, 0.0038], ["Ge", 0.2729, 0.9724, 0.9985], ["Ge", 0.9744, 0.7959, 0.9988], ["Ge", 0.2725, 0.4938, 0.0058], ["Ge", 0.476, 0.2718, 0.002], ["Ge", 0.7592, 0.9927, 0.0079], ["Ge", 0.4974, 0.7826, 0.988], ["Ge", 0.7721, 0.4645, 0.9958], ["O", 0.6266, 0.6738, 0.7236], ["O", 0.8597, 0.7733, 0.5286], ["O", 0.8757, 0.8718, 0.4414], ["O", 0.6964, 0.6947, 0.9087], ["O", 0.3809, 0.3609, 0.4348], ["O", 0.0943, 0.7639, 0.7231], ["O", 0.9329, 0.0668, 0.8368], ["O", 0.2563, 0.4727, 0.8694], ["O", 0.6224, 0.2633, 0.8781], ["O", 0.9144, 0.2204, 0.5899], ["O", 0.4473, 0.5462, 0.802], ["Y", 0.9821, 0.3709, 0.8021], ["Y", 0.5915, 0.8668, 0.7426], ["O", 0.5807, 0.9088, 0.6762], ["O", 0.3843, 0.0136, 0.6278], ["Y", 0.31, 0.8089, 0.506], ["O", 0.2975, 0.6154, 0.7494], ["Ta", 0.4613, 0.609, 0.7421], ["O", 0.7975, 0.1829, 0.9194], ["O", 0.7754, 0.6517, 0.4639], ["O", 0.678, 0.0645, 0.9706], ["O", 0.1908, 0.7205, 0.8126], ["O", 0.0362, 0.4993, 0.4676], ["O", 0.1955, 0.9646, 0.7861], ["O", 0.8784, 0.6421, 0.7355], ["Y", 0.2049, 0.2602, 0.7371], ["O", 0.2279, 0.5219, 0.9551], ["Ta", 0.6841, 0.3538, 0.8376], ["Y", 0.9794, 0.0546, 0.608], ["O", 0.8737, 0.3636, 0.4388], ["O", 0.4832, 0.6513, 0.8799], ["O", 0.0883, 0.2093, 0.5216], ["Ta", 0.9137, 0.1675, 0.8804], ["Ta", 0.6324, 0.1496, 0.924], ["O", 0.1947, 0.0894, 0.8651], ["O", 0.4702, 0.4428, 0.915], ["O", 0.6997, 0.6406, 0.799], ["O", 0.9672, 0.9957, 0.5457], ["O", 0.1195, 0.8539, 0.5271], ["O", 0.5595, 0.5789, 0.5769], ["O", 0.3544, 0.8476, 0.9843], ["Ta", 0.6901, 0.5117, 0.6134], ["O", 0.0304, 0.5501, 0.8223], ["O", 0.7856, 0.4238, 0.7869], ["O", 0.0595, 0.4257, 0.6077], ["O", 0.6029, 0.8188, 0.846], ["O", 0.421, 0.7643, 0.6304], ["O", 0.684, 0.0774, 0.536], ["O", 0.367, 0.3768, 0.9871], ["O", 0.0548, 0.0257, 0.4644], ["Ta", 0.4733, 0.1337, 0.743], ["O", 0.9393, 0.7957, 0.6737], ["Ta", 0.1076, 0.0427, 0.5174], ["Ta", 0.5774, 0.1643, 0.5077], ["O", 0.5394, 0.7967, 0.5263], ["O", 0.4238, 0.7817, 0.7158], ["O", 0.5023, 0.056, 0.4705], ["Ta", 0.309, 0.4256, 0.9174], ["O", 0.1674, 0.2851, 0.4561], ["O", 0.3352, 0.4479, 0.6119], ["Ta", 0.4169, 0.89, 0.666], ["O", 0.241, 0.8741, 0.6795], ["O", 0.2158, 0.7054, 0.4623], ["Ta", 0.7361, 0.5714, 0.7484], ["Y", 0.1895, 0.554, 0.5868], ["O", 0.5723, 0.4073, 0.6377], ["O", 0.5433, 0.3182, 0.5235], ["O", 0.5802, 0.2339, 0.7129], ["Ta", 0.6493, 0.8542, 0.8976], ["Ta", 0.0331, 0.7155, 0.8299], ["O", 0.0797, 0.1893, 0.7921], ["O", 0.066, 0.8864, 0.8556], ["O", 0.9656, 0.4064, 0.5314], ["O", 0.7027, 0.4789, 0.9489], ["O", 0.355, 0.2047, 0.7712], ["Ta", 0.6907, 0.3222, 0.7423], ["Ta", 0.9268, 0.8057, 0.7332], ["O", 0.5118, 0.2235, 0.9535], ["Ta", 0.9184, 0.3803, 0.5881], ["O", 0.8207, 0.2106, 0.7408], ["O", 0.4867, 0.7462, 0.7838], ["Ta", 0.1576, 0.1449, 0.9203], ["O", 0.6382, 0.5024, 0.8574], ["O", 0.1601, 0.6432, 0.6442], ["Y", 0.4387, 0.4762, 0.5292], ["Ta", 0.3342, 0.0313, 0.5734], ["O", 0.449, 0.1212, 0.5495], ["Ta", 0.1068, 0.3648, 0.501], ["O", 0.4859, 0.5435, 0.4725], ["O", 0.9757, 0.9753, 0.7427], ["O", 0.4, 0.0203, 0.7127], ["O", 0.0392, 0.8017, 0.95], ["Y", 0.8845, 0.5848, 0.5119], ["O", 0.274, 0.2639, 0.9182], ["Ta", 0.5534, 0.6552, 0.829], ["O", 0.8862, 0.3666, 0.9815], ["O", 0.4266, 0.5498, 0.6885], ["Y", 0.7504, 0.8351, 0.6501], ["O", 0.624, 0.8236, 0.5969], ["O", 0.7755, 0.8657, 0.7222], ["O", 0.5169, 0.6387, 0.9642], ["O", 0.0294, 0.6515, 0.5604], ["Ta", 0.1051, 0.0474, 0.821], ["O", 0.1445, 0.4054, 0.7705], ["O", 0.5956, 0.0235, 0.8927], ["O", 0.0746, 0.2098, 0.9647], ["O", 0.724, 0.6421, 0.6414], ["O", 0.8111, 0.9056, 0.8983], ["O", 0.0447, 0.2586, 0.8865], ["O", 0.2306, 0.4326, 0.5282], ["O", 0.3475, 0.6495, 0.5513], ["Y", 0.2427, 0.5317, 0.8063], ["Ta", 0.991, 0.8144, 0.5612], ["Y", 0.2589, 0.8119, 0.7522], ["O", 0.3697, 0.8692, 0.4411], ["O", 0.7906, 0.5045, 0.5655], ["O", 0.7693, 0.4371, 0.7123], ["O", 0.8422, 0.297, 0.8477], ["O", 0.2337, 0.0296, 0.9508], ["O", 0.9412, 0.7856, 0.7915], ["O", 0.0055, 0.0417, 0.9125], ["Ta", 0.1106, 0.7827, 0.6624], ["O", 0.8742, 0.0485, 0.6657], ["Ta", 0.4892, 0.7385, 0.576], ["O", 0.6879, 0.2142, 0.4658], ["Y", 0.7126, 0.891, 0.5449], ["O", 0.9566, 0.7138, 0.8807], ["O", 0.8578, 0.8926, 0.9835], ["Ta", 0.4166, 0.4164, 0.6576], ["O", 0.5769, 0.4701, 0.7466], ["O", 0.2722, 0.0107, 0.5134], ["Ta", 0.9257, 0.1051, 0.7136], ["O", 0.6127, 0.2803, 0.7937], ["O", 0.3633, 0.8714, 0.567], ["O", 0.8102, 0.4071, 0.6312], ["O", 0.5594, 0.8544, 0.9446], ["Ta", 0.9716, 0.868, 0.9036], ["O", 0.077, 0.8608, 0.6127], ["O", 0.3413, 0.3048, 0.6893], ["O", 0.8558, 0.8874, 0.5966], ["O", 0.1701, 0.071, 0.579], ["O", 0.5667, 0.0364, 0.7721], ["Ta", 0.5874, 0.5689, 0.92], ["O", 0.0597, 0.1829, 0.7007]]}, "definitions": "The barrier for holes is the channel's valence edge less the insulator's, and that for electrons is the insulator's conduction edge less the channel's. By our own rule, the glass's valence edge passes over one filled level for every 20 anions, which in oxides usually puts it 0.2 to 0.7 eV under the highest, and with nitrogen can put it further. Its conduction edge passes over up to as many empty levels that are spread over fewer than ten atoms.", "run_times": ["r²SCAN and HSE06 on the channel's crystal in our DFT code (8 atoms): 44 s on 16 vCPUs (Intel Xeon).", "melt, quench and vibrations of the glass with PET-MAD, 6 runs (96 atoms): 1,650 to 1,811 s each on 4 vCPUs (AMD EPYC).", "r²SCAN relaxation of the glass in our DFT code, 6 runs (96 atoms): 253 to 549 s each on 16 vCPUs (AMD EPYC, Intel Xeon).", "levels of the glass in our DFT code, once with HSE06 and twice with dielectric-dependent PBE0, 6 runs (96 atoms): 205 to 773 s each on 16 vCPUs (AMD EPYC, Intel Xeon).", "melt and quench of the insulator on the channel with PET-MAD, 10 runs (232 atoms): 1,030 to 1,178 s each on 16 vCPUs (AMD EPYC).", "r²SCAN relaxation of the stack in our DFT code, 10 runs (232 atoms): 278 to 1,105 s each on 16 vCPUs (AMD EPYC, Intel Xeon)."]}